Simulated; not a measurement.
{"formula": "TlCu4S3", "space_group": "P4/mmm", "property": "surface energy and work function", "of": {"face": "(1 0 2)", "termination": "Cu, with Cu at 0.39 Å and S at 0.71 Å beneath it as cut"}, "method": {"name": "r²SCAN on a slab", "program": "dft", "known_error": "In our r²SCAN tests, work functions were 0.2 eV too low on average and up to 0.7 (37 faces of 16 crystals), and five elements' mean surface energies within 21% of measurement; compounds' are untested."}, "notes": ["The surface stress is rough: in our test on one face of a metal, it went from 0.8 to 1.9 N/m with the mesh and the thickness.", "The cut breaks 10.7 Cu–Cu (2.73 to 2.97 Å), 8.5 Cu–S (2.29 to 2.43 Å) and 8.5 Tl–S (3.37 Å) bonds per nm², for the two new faces together.", "The slab is bare and stoichiometric. A learned potential (PET-OMat) chose its cut and starting positions, from which r²SCAN relaxed it, with its middle held. A reconstruction may have been missed, and no other thickness was tried.", "The values leave out spin–orbit coupling."], "caution": "Some of these results are doubtful; see the notes after them.", "values": {"surface_energy_J_per_m2": 0.26, "work_function_eV": 4.9, "tensile_surface_stress_averaged_over_directions_N_per_m": 0.1, "outer_atoms_move_out_from_slab_middle_A": {"Cu": -0.78}}, "structure": {"cell": {"a": 3.857, "c": 9.411}, "sites": [["Tl", "1a", 0, 0, 0], ["Cu", "4i", 0, 0.5, 0.3421], ["S", "1b", 0, 0, 0.5], ["S", "2h", 0.5, 0.5, 0.2107]], "relaxed_in": "r²SCAN", "starting_structure": "a calculated one from the Materials Project", "slab": {"atoms": 32, "thickness_A": 11.9, "surface_cell": {"a": 3.86, "b": 12.17, "gamma": 90.0}}}, "ground_state": {"method": "r²SCAN", "program": "dft", "energy_above_hull_meV_per_atom": 6, "magnetic_order": "none"}, "notes_on_the_results": {"notes": ["The atoms of so soft a crystal can stay where the learned potential left them, with forces under the limit, so the outer atoms' moves are unsure."]}, "run_times": {"this_property": ["The learned potential PET-OMat, first guess at the structure, which DFT may not use (8 atoms): 8 s on 4 vCPUs (Intel Xeon).", "The learned potential PET-OMat, screening and relaxations of candidate slabs, 3 runs (at most 112 atoms): from 89 s (1 face) to 9.2 min (13 faces) on 16 vCPUs (AMD EPYC), summing to 12 min.", "r²SCAN relaxation in a fixed cell, 2 runs (32 atoms, cell with vacuum): 62 s (30 k-points, 5 steps) and 1.7 min (49 k-points, 3 steps) on 4 vCPUs.", "r²SCAN relaxation in a fixed cell (48 atoms, 20 k-points, cell with vacuum, 7 steps): 76 s on 16 vCPUs (AMD EPYC).", "r²SCAN single point, 4 runs: from 20 s (16 atoms, 700 k-points) to 3.0 min (32 atoms, 100 k-points, cell with vacuum) on 4 vCPUs, summing to 6.6 min.", "r²SCAN single point, 2 runs: 22 s (16 atoms, 798 k-points) and 58 s (48 atoms, 42 k-points, cell with vacuum) on 16 vCPUs (AMD EPYC).", "Together these used 4.6 vCPU-hours.", "These runs were for 3 cuts of its faces together."]}}